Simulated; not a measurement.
{"formula": "CeS2", "space_group": "Pnma", "property": "relaxed structure and formation energy", "method": {"name": "r²SCAN", "program": "dft", "known_error": "On compounds other than oxides and halides in our tests, it missed measured formation enthalpies by 0.06 eV per atom and volumes by 1.6% on average."}, "notes": ["The hull is built from a list of measured and predicted phases of these elements, in the same method. Most of those were relaxed by a learned potential and then loosely by DFT, which in a few left the potential's cell as it was.", "A label such as S1 counts that element's sites, in the structure's order.", "The formation energy is relative to fcc Ce and orthorhombic S₈.", "The relaxed crystal is itself among the listed phases, one from the Materials Project.", "r²SCAN leaves the 4f electron of trivalent Ce at the Fermi level, which can make an insulator a metal. A partly filled 4f shell has several states in r²SCAN, and a calculation can end in one that is up to 0.1 eV per atom above the lowest.", "r²SCAN can give a metal moments that are too large, or that the real one lacks, and can choose the wrong order.", "The moment on Ce is the spin alone, without the orbital moment, which opposes the spin and is usually larger."], "caution": "Some of these results are doubtful; see the notes after them.", "structure": {"cell": {"a": 8.08, "b": 16.289, "c": 4.105}, "sites": [["Ce", "8d", 0.1292, 0.1115, 0.2198], ["S", "4c", 0.1018, 0.25, 0.6612], ["S", "4c", 0.3936, 0.25, 0.1458], ["S", "8d", 0.1252, 0.5671, 0.241]], "relaxed_in": "r²SCAN", "before_relaxation": {"source": "a measured one from the Crystallography Open Database", "space_group": "Pnma", "cell": {"a": 8.103, "b": 16.221, "c": 4.093}, "sites": [["Ce", "8d", 0.1276, 0.1116, 0.227], ["S", "4c", 0.163, 0.25, 0.6685], ["S", "4c", 0.3873, 0.25, 0.145], ["S", "8d", 0.1251, 0.5671, 0.2455]]}}, "values": {"formation_energy_eV_per_atom": -2.059, "energy_above_hull_meV_per_atom": 7, "cohesive_energy_eV_per_atom": 5.35, "band_gap_eV": 0.0, "states_at_fermi_level_per_eV_per_atom": 0.04, "unenhanced_sommerfeld_coefficient_mJ_per_K2_per_mol_of_atoms": 0.08, "density_g_per_cm3": 5.02, "volume_Å3_per_atom": 22.51, "magnetic_order": "ferromagnetic", "kind_of_order_is_decided_in_this_method": false, "net_moment_μB_per_formula_unit": 1.0, "dimensions_of_bonding": 3, "is_polar": false, "nearest_neighbours_Å": {"S–S": 2.1, "Ce–S": 2.89}, "neighbours": {"Ce": "9 S at 2.89 to 3.22 Å", "S1": "1 S at 2.10 Å and 4 Ce (2 at 2.90 and 2 at 3.22 Å)", "S2": "1 S at 2.10 Å and 4 Ce (2 at 3.00 and 2 at 3.12 Å)", "S3": "5 Ce at 2.89 to 3.11 Å"}, "lowest_mixture_of_other_formulas": [{"formula": "Ce3S5", "space_group": "Pnma", "share_of_atoms": 0.667, "formation_energy_eV_per_atom": -2.314, "structure_is_by_analogy": true}, {"formula": "CeS3", "space_group": "P2_1/m", "share_of_atoms": 0.333, "formation_energy_eV_per_atom": -1.567, "structure_is_by_analogy": true}], "energy_above_that_mixture_meV_per_atom": 7}, "measured": ["The calculation began from the structure of COD 2106887 (Acta Crystallographica B 39, 280, 1983).", "Measured on CeS2 (phase not stated): cohesive energy 5.5687 eV per atom.", "Measured on CeS2 (phase not stated): cohesive energy 385.25 kcal/mol.", "Measured: density 4.9 g/cm³ (orthorhombic).", "Measured on CeS2 (phase not stated): formation enthalpy -146.3 kcal/mol, or -2.115 eV/atom (298 K).", "Measured on CeS2 (phase not stated): formation enthalpy -618.2 kJ/mol (298 K).", "Measured on CeS2 (phase not stated): formation enthalpy -153.9 kcal/mol (298 K).", "Measured: volume 22.42 Å³/atom (diffraction)."], "notes_on_the_results": {"notes": ["DFT reaches this structure both by itself and after a learned potential has taken the relaxation's first steps. No distortion of lower symmetry was looked for, except any that an order of spins or orbitals brings, so the crystal may be unstable against one.", "The states at the Fermi level are averaged over about 0.1 eV. Its bands overlap so little that this average may be what gives it most of them, so they and the Sommerfeld coefficient are only rough.", "The crystal's relaxation moved far from the starting structure.", "Through its 9 S, Ce shares faces with 5 Ce, edges with 4 Ce, and corners with 8 Ce.", "Another structure of this formula, one from the Materials Project in space group P2_1/c, lies 1 meV per atom above the crystal, which counts as a tie, and has nearly the same volume.", "The magnetic order is undecided, since the lowest states are too close to rank with confidence.", "Any gap is under 0.05 eV, as the valence and conduction bands touch or nearly do.", "Its bands, in r²SCAN, touch or overlap only slightly, and that functional can close a real gap."]}, "run_times": {"relaxation_and_ground_state": ["r²SCAN single point, 2 runs (24 atoms, 16 k-points, spin-polarised): 11 min each on 4 vCPUs (AMD EPYC).", "r²SCAN single point, 40 runs: from 77 s to 69 min (both of those: 24 atoms, 80 k-points, spin-polarised, light settings) on 16 vCPUs, summing to 10 h.", "r²SCAN relaxation, with its SCF unconverged, 2 runs (24 atoms, spin-polarised): 2.2 min (36 k-points) and 6.0 min (80 k-points) on 16 vCPUs (AMD EPYC).", "r²SCAN relaxation, 4 runs (24 atoms, spin-polarised): from 6.1 min (80 k-points, 4 steps) to 37 min (80 k-points, 2 steps) on 16 vCPUs (AMD EPYC), summing to 77 min.", "r²SCAN single point, with its SCF unconverged, 5 runs (spin-polarised, light settings): from 5.8 min to 10 min (both of those: 24 atoms, 80 k-points) on 16 vCPUs (AMD EPYC), summing to 39 min.", "r²SCAN single point with band energies, 4 runs (24 atoms, 180 k-points, spin-polarised): from 8.5 min (bands at 15 k-points) to 12 min (bands at 18 k-points) on 16 vCPUs (AMD EPYC), summing to 42 min.", "Together these used 212 vCPU-hours."]}}